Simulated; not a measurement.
{"subject": "A step of wet etching: the Si–O bond of Si(OH)₃–OSiH₃, attacked in water by F⁻, with 1 further water molecule", "context": "The cluster is a free molecule that stands for one site of SiO₂, with no lattice to hold it. The etchant is met in ammonium fluoride and buffered HF. Clusters and etchants are crossed systematically, so this needn't be a workable etch, and one step's rate isn't a film's etch rate.", "cluster_smiles": "O[Si:1](O)(O)[O:2][SiH3]", "etchant_smiles": "[F-:3]", "numbered_atoms": "1 is the centre, 2 leaves it, and 3 or an atom like it attacks. Protons on N, O, S and halogens are free to move, so the names are of the starting forms.", "total_charge": -1, "method": {"search": "A learned potential (OrbMol-v2), with a correction for the solvent that we fitted to DFT, searched at random for the complexes, intermediates and saddles, with protons passing directly or by way of the other molecules. It kept only paths on which the named etchant breaks the named bond, though a water may bind the centre too, and which leave the cluster's other bonds whole. So an attack by another of the molecules, on another bond or on a capping group may be faster. Most of that search ran on a quicker network that we taught to copy the potential, which then refined the lowest. All structures are closed shells, so no path by way of radicals, or of the solid's own electrons and holes, was searched.", "structures_and_vibrations": "B3LYP-D4 in PySCF, in a C-PCM continuum of water with SMD's radii (but at least 2 Å for metals), then converged the lowest candidates, followed each saddle downhill to both its ends by relaxations in short steps, and gave the vibrations, by differences of its forces. Its basis is def2-SVP on H to F, and def2-TZVP on heavier atoms without the main groups' f functions, with diffuse functions on N, chalcogens and halogens. Every structure, vibration and energy here is from DFT or beyond. ", "energies": "Final energies are single points by PySCF, in the def2-TZVPD basis with density fitting, in SMD's continuum of water at 25 °C, with SMD18's radii for Br and I and at least 2 Å for each metal. Elements past Kr have def2's scalar-relativistic core potentials, and there is no other relativity, no spin–orbit coupling and no counterpoise correction. The second continuum is C-PCM, with 1.2 times the van der Waals radii (1.32 Å for H, and at least 2.4 Å for metals) and no surface tensions. The values in a vacuum are on the same structures. There most ions with two or more negative charges don't bind their last electrons, which only the basis holds in. CCSD(T) is a composite estimate of its basis limit in a vacuum, with ωB97M-V's solvation energy added: Hartree–Fock in quadruple zeta, MP2's correlation extrapolated from triple and quadruple zeta (both by PySCF), and Psi4's DLPNO-CCSD(T) less its local MP2 in triple zeta, with its normal cut-offs, but for a tight one on pairs and looser ones on triples. The bases are jun-cc-pV(n+d)Z for H, B to F and Al to Cl, cc-pwCVnZ for the d block, and aug-cc-pwCVnZ less its highest diffuse shell for the heavier p block, with core potentials from Cu on. The d block's outer cores and the heavier p block's d shells are correlated, and other cores are frozen. On 14 small reactions of ours, the local approximation was 0.014 eV (0.6% of their mean size) from canonical CCSD(T) on average, and at most 0.04 eV (3%), and bound every complex a little too weakly.", "charges_and_bond_orders": "Charges, Wiberg's bond orders (both in intrinsic atomic orbitals) and frontier levels are ωB97M-V's in SMD. Atoms are numbered by their lines in that point's own structure, and angles are in degrees.", "free_energies": "A free energy adds to each method's energy the zero-point and thermal terms of a rigid rotor and harmonic oscillator, with Grimme's free-rotor entropy for soft modes, at 1 mol/L. Each state is the lowest arrangement that was found for it, with no symmetry number or entropy of conformers, so values are for one bond. Changes of conformer and of hydrogen bonds, the moves of protons away from an intermediate's centre or within the reactants' and products' complexes, and a metal's uptake of water are all taken to be fast.", "barriers_and_rates": "The barrier is the largest rise in free energy along the path, from the separate reactants, their complex, or any intermediate that is reached before that rise's top. B3LYP-D4, with estimated thermal terms, judges which minima off the path are so reached. But where such a minimum seemed deep enough to raise the barrier, and its way in lay within about 30 kJ/mol of that top, ωB97M-V at 25 °C settles it for all methods. Every method's barrier is along the path that is lowest by ωB97M-V, which needn't be its own lowest. Rates are Eyring's, with no tunnelling or recrossing. The continuum is that of pure water at 25 °C at every temperature, which is a rough stand-in for a hot or concentrated bath, and its own entropy is counted in the energy. Bringing molecules together costs a gas's entropy here, so a barrier from the separate reactants probably grows too fast with temperature, by roughly 15 kJ/mol in 100 K, and these rates give no reliable activation energy."}, "known_errors": "These calculations missed their check against measurements, in every method. On 31 measured rates of molecules in water, ωB97M-V's barriers are 13 kJ/mol (17%) off on average, which is over a hundredfold in rate. It orders 49 of 53 clearly different pairs of molecules' rates rightly, but its differences are about as far off as the measured ones are large. Against 19 etch rates of Si, Ge and their compounds, each taken as one site's barrier, it's 27 kJ/mol (30%) off, and orders only 16 of 21 clear pairs rightly, so it doesn't predict selectivities. Its 22 activation energies are 30 kJ/mol (51%) too low on average. No molecule tested an oxidation, fluoride's attack on Si, or any bond of Si or Ge but Si–O, and nothing tested HfO₂, ZrO₂, a low-k film or any III–V compound but AlN. For Si–O bonds, ωB97M-V's barriers are 13 kJ/mol (19%) too high on average for four methylsiloxanes with H₃O⁺ and OH⁻, but 30 (30%) too low against six etch rates of silica. The continuum alone hydrates a small ion too weakly, so with few waters the separate reactants lie too high, by tens of kJ/mol where there are none, and the levels above them are too low. The barrier can still be much higher, with so little water to carry a proton or hydrate the group that leaves. In our own tests, three new searches in place of the one, with an earlier and less thorough way of following them up, moved 102 barriers by 4 kJ/mol (6%) on average, 13 of them by over 10, and by at most 26. Converging and vibrating the structures again in a triple-zeta basis on every atom moved 21 smaller cases' barriers by 1.2 kJ/mol (1.4%) on average, and by at most 4. The forces leave out the grid's response. Adding it, on a finer grid, moved 34 structures' free energies by 0.3 kJ/mol on average (0.4% of a typical barrier), and by at most 3.", "separate_reactants": {"about": "The zero of every level is the cluster alone at 1 mol/L, and the etchant together with its waters at 1 mol/L, each in the continuum.", "cluster": {"centre": "Si2", "centre's_charge": 1.97, "centre's_neighbours": [{"atoms": "Si2–O5", "group": "O(Si), which leaves", "length_ang": 1.618, "bond_order": 0.72, "charge": -1.03, "hydrogen_bonds_accepted": 0}, {"atoms": "Si2–O1", "group": "OH", "length_ang": 1.633, "bond_order": 0.75, "charge": -0.91, "hydrogen_bonds_accepted": 0, "angle_from_the_leaving_atom": 112}, {"atoms": "Si2–O3", "group": "OH", "length_ang": 1.638, "bond_order": 0.75, "charge": -0.92, "hydrogen_bonds_accepted": 0, "angle_from_the_leaving_atom": 105}, {"atoms": "Si2–O4", "group": "OH", "length_ang": 1.633, "bond_order": 0.75, "charge": -0.91, "hydrogen_bonds_accepted": 0, "angle_from_the_leaving_atom": 112}], "highest_filled_eV": -11.136, "lowest_empty_eV": 0.59}, "etchant_with_its_waters": {"molecules": "F⁻ + H₂O", "highest_filled_eV": -10.599}}, "mechanism": "associative: the centre takes a new group, and the bond breaks afterwards", "lowest_path_found": [{"point": "the reactants' complex", "molecules": "Si₂H₆O₄ + F⁻ + H₂O", "free_energy_at_25_C_kJ_per_mol": {"ωB97M-V": -16.9, "PBE0-D3(BJ)": -21.6, "r²SCAN-D4": -26.5, "LC-ωPBE-D3(BJ)": -13.5, "CCSD(T)": -16.3, "ωB97M-V in C-PCM": -20.5}, "energy_without_thermal_terms_by_ωB97M-V_kJ_per_mol": -64.6, "centre": "Si2", "centre's_charge": 1.94, "centre's_neighbours": [{"atoms": "Si2–O5", "group": "O(Si), which leaves", "length_ang": 1.636, "bond_order": 0.69, "charge": -1.03, "hydrogen_bonds_accepted": 0}, {"atoms": "Si2–O1", "group": "OH", "length_ang": 1.632, "bond_order": 0.77, "charge": -0.95, "hydrogen_bonds_accepted": 0, "angle_from_the_leaving_atom": 109}, {"atoms": "Si2–O3", "group": "OH", "length_ang": 1.621, "bond_order": 0.8, "charge": -0.98, "hydrogen_bonds_accepted": 0, "angle_from_the_leaving_atom": 111}, {"atoms": "Si2–O4", "group": "OH", "length_ang": 1.643, "bond_order": 0.73, "charge": -0.92, "hydrogen_bonds_accepted": 0, "angle_from_the_leaving_atom": 104}]}, {"point": "saddle 1", "what": "Between the two ends of its descents, Si2–F7 forms.", "unstable_mode_per_cm": "168i", "that_mode_mostly_changes": ["Si2–F7"], "free_energy_at_25_C_kJ_per_mol": {"ωB97M-V": 3.0, "PBE0-D3(BJ)": 9.1, "r²SCAN-D4": -1.4, "LC-ωPBE-D3(BJ)": 13.0, "CCSD(T)": 5.4, "ωB97M-V in C-PCM": 2.5}, "energy_without_thermal_terms_by_ωB97M-V_kJ_per_mol": -54.2, "centre": "Si2", "centre's_charge": 1.91, "centre's_neighbours": [{"atoms": "Si2–O5", "group": "O(Si), which leaves", "length_ang": 1.669, "bond_order": 0.63, "charge": -1.04, "hydrogen_bonds_accepted": 0}, {"atoms": "Si2–O1", "group": "OH", "length_ang": 1.649, "bond_order": 0.74, "charge": -0.93, "hydrogen_bonds_accepted": 0, "angle_from_the_leaving_atom": 99}, {"atoms": "Si2–O3", "group": "OH", "length_ang": 1.657, "bond_order": 0.72, "charge": -0.93, "hydrogen_bonds_accepted": 0, "angle_from_the_leaving_atom": 98}, {"atoms": "Si2–O4", "group": "OH", "length_ang": 1.657, "bond_order": 0.72, "charge": -0.93, "hydrogen_bonds_accepted": 0, "angle_from_the_leaving_atom": 98}, {"atoms": "Si2–F7", "group": "F", "length_ang": 2.224, "bond_order": 0.21, "charge": -0.71, "hydrogen_bonds_accepted": 1, "angle_from_the_leaving_atom": 176}]}, {"point": "intermediate 1", "what": "an adduct", "molecules": "Si₂H₆O₄F⁻ + H₂O", "free_energy_at_25_C_kJ_per_mol": {"ωB97M-V": -18.9, "PBE0-D3(BJ)": -11.2, "r²SCAN-D4": -20.9, "LC-ωPBE-D3(BJ)": -9.9, "CCSD(T)": -20.9, "ωB97M-V in C-PCM": -16.7}, "energy_without_thermal_terms_by_ωB97M-V_kJ_per_mol": -73.9, "centre": "Si2", "centre's_charge": 1.9, "centre's_neighbours": [{"atoms": "Si2–O5", "group": "O(Si), which leaves", "length_ang": 1.746, "bond_order": 0.52, "charge": -1.02, "hydrogen_bonds_accepted": 1}, {"atoms": "Si2–O1", "group": "OH", "length_ang": 1.685, "bond_order": 0.68, "charge": -0.92, "hydrogen_bonds_accepted": 0, "angle_from_the_leaving_atom": 91}, {"atoms": "Si2–O3", "group": "OH", "length_ang": 1.684, "bond_order": 0.69, "charge": -0.93, "hydrogen_bonds_accepted": 0, "angle_from_the_leaving_atom": 91}, {"atoms": "Si2–O4", "group": "OH", "length_ang": 1.683, "bond_order": 0.69, "charge": -0.93, "hydrogen_bonds_accepted": 0, "angle_from_the_leaving_atom": 90}, {"atoms": "Si2–F7", "group": "F", "length_ang": 1.771, "bond_order": 0.46, "charge": -0.67, "hydrogen_bonds_accepted": 0, "angle_from_the_leaving_atom": 180}], "imaginary_modes_counted_as_real_per_cm": ["12i"]}, {"point": "saddle 2", "what": "Between the two ends of its descents, Si2–O5 breaks.", "unstable_mode_per_cm": "99i", "that_mode_mostly_changes": ["Si2–O5"], "free_energy_at_25_C_kJ_per_mol": {"ωB97M-V": 20.8, "PBE0-D3(BJ)": 21.8, "r²SCAN-D4": 10.5, "LC-ωPBE-D3(BJ)": 32.3, "CCSD(T)": 18.8, "ωB97M-V in C-PCM": 17.9}, "energy_without_thermal_terms_by_ωB97M-V_kJ_per_mol": -33.3, "centre": "Si2", "centre's_charge": 1.96, "centre's_neighbours": [{"atoms": "Si2–O5", "group": "O(Si), which leaves", "length_ang": 2.434, "bond_order": 0.17, "charge": -1.08, "hydrogen_bonds_accepted": 1}, {"atoms": "Si2–O1", "group": "OH", "length_ang": 1.645, "bond_order": 0.73, "charge": -0.92, "hydrogen_bonds_accepted": 0, "angle_from_the_leaving_atom": 81}, {"atoms": "Si2–O3", "group": "OH", "length_ang": 1.63, "bond_order": 0.77, "charge": -0.94, "hydrogen_bonds_accepted": 0, "angle_from_the_leaving_atom": 85}, {"atoms": "Si2–O4", "group": "OH", "length_ang": 1.646, "bond_order": 0.73, "charge": -0.92, "hydrogen_bonds_accepted": 0, "angle_from_the_leaving_atom": 79}, {"atoms": "Si2–F7", "group": "F", "length_ang": 1.635, "bond_order": 0.57, "charge": -0.62, "hydrogen_bonds_accepted": 0, "angle_from_the_leaving_atom": 175}]}, {"point": "the products' complex", "molecules": "SiH₃O₃F + SiH₃O⁻ + H₂O", "free_energy_at_25_C_kJ_per_mol": {"ωB97M-V": 1.0, "PBE0-D3(BJ)": -6.4, "r²SCAN-D4": -15.7, "LC-ωPBE-D3(BJ)": 8.6, "CCSD(T)": -1.8, "ωB97M-V in C-PCM": -0.4}, "energy_without_thermal_terms_by_ωB97M-V_kJ_per_mol": -47.2, "centre": "Si2", "centre's_charge": 1.99, "centre's_neighbours": [{"atoms": "Si2–O5", "group": "O(Si), which leaves", "length_ang": 3.541, "bond_order": 0, "charge": -1.07, "hydrogen_bonds_accepted": 2}, {"atoms": "Si2–O1", "group": "OH", "length_ang": 1.635, "bond_order": 0.75, "charge": -0.92, "hydrogen_bonds_accepted": 0}, {"atoms": "Si2–O3", "group": "OH", "length_ang": 1.623, "bond_order": 0.78, "charge": -0.95, "hydrogen_bonds_accepted": 0}, {"atoms": "Si2–O4", "group": "OH", "length_ang": 1.606, "bond_order": 0.83, "charge": -0.98, "hydrogen_bonds_accepted": 0}, {"atoms": "Si2–F7", "group": "F", "length_ang": 1.62, "bond_order": 0.59, "charge": -0.6, "hydrogen_bonds_accepted": 0}]}], "barrier": {"at_25_C_kJ_per_mol": {"ωB97M-V": 39.7, "PBE0-D3(BJ)": 43.4, "r²SCAN-D4": 37.0, "LC-ωPBE-D3(BJ)": 45.8, "CCSD(T)": 39.7, "ωB97M-V in C-PCM": 38.4}, "range_over_the_methods_kJ_per_mol": 8.8, "that_range_as_percent_of_ωB97M-V's_barrier": 22, "by_ωB97M-V_it_runs": "from intermediate 1 to saddle 2", "its_parts_by_ωB97M-V_kJ_per_mol": {"energy_in_a_vacuum": 15.0, "the_continuum": 25.6, "zero_point_energy": -3.4, "thermal_enthalpy": -2.5, "minus_T_times_entropy": 5.1}, "the_same_rise_by_the_structures'_B3LYP-D4_kJ_per_mol": 33.9}, "rates": [{"celsius": 25, "barrier_by_ωB97M-V_kJ_per_mol": 39.7, "log10_of_the_rate_per_second_with_1_mol_per_L_of_etchant": {"ωB97M-V": 5.8, "PBE0-D3(BJ)": 5.2, "r²SCAN-D4": 6.3, "LC-ωPBE-D3(BJ)": 4.8, "CCSD(T)": 5.8, "ωB97M-V in C-PCM": 6.1}, "log10_of_the_dilute_rate_constant_from_the_separate_reactants_by_ωB97M-V_L_per_mol_s": 9.1}, {"celsius": 80, "barrier_by_ωB97M-V_kJ_per_mol": 40.6, "log10_of_the_rate_per_second_with_1_mol_per_L_of_etchant": {"ωB97M-V": 6.9, "PBE0-D3(BJ)": 6.3, "r²SCAN-D4": 7.2, "LC-ωPBE-D3(BJ)": 5.9, "CCSD(T)": 6.9, "ωB97M-V in C-PCM": 7.0}}], "net_reaction": {"about": "That bond's reaction with the neutral reagent, between separate molecules in the continuum with no explicit water, each at 1 mol/L but for water, which is pure. Against eight measured equilibria, ωB97M-V's net reactions are 28 kJ/mol (109%) too favourable for the four in which HF replaces a borate's OH, and 6 (47%) off on average for the rest. Against the NBS tables (Wagman et al., J. Phys. Chem. Ref. Data 11, Suppl. 2, 1982), ωB97M-V in SMD hydrates a lone HF 14 kJ/mol (43%) too weakly, and a water 4 kJ/mol (16%) too strongly, which by itself makes the side with HF too high.", "smiles": "F + O[Si](O)(O)O[SiH3] >> O[SiH3] + O[Si](O)(O)F", "free_energy_at_25_C_kJ_per_mol": {"ωB97M-V": -29.5, "PBE0-D3(BJ)": -27.8, "r²SCAN-D4": -32.4, "LC-ωPBE-D3(BJ)": -26.5, "CCSD(T)": -28.0, "ωB97M-V in C-PCM": -26.4}, "energy_without_thermal_terms_by_ωB97M-V_kJ_per_mol": -22.8}, "starts_in_the_search": 11418, "series": ["Si–OSiH₃, with OH or F on the centre, in which what changes is the number of F groups on the centre", "Si–OSiH₃, with OH or OSiH₃ on the centre, in which what changes is the number of OSiH₃ groups on the centre", "Si(OH)₂–OSiH₃, with OH or O⁻ on the centre, in which what changes is the number of O⁻ groups on the centre", "Si(OH)₃ bound to another Si through O, in which what changes is the group that leaves", "Si–OSiH₃, with OH or CH₃ on the centre, in which what changes is the number of CH₃ groups on the centre", "Si–OSiH₃, with OH or H on the centre, in which what changes is the number of H groups on the centre", "Si–OSiH₃, with OH or NH₂ on the centre, in which what changes is the number of NH₂ groups on the centre", "Si(OH)₃ bound to SiH₃ through a bridge, in which what changes is the bridge", "Si(OH)₃–OSiH₃ with each etchant"], "structures_ang": {"the separate cluster": ["O -1.291 1.929 0.038", "Si -0.788 0.436 0.470", "O 0.247 0.451 1.739", "O -2.203 -0.311 0.795", "O 0.019 -0.307 -0.720", "Si 1.414 -0.958 -1.309", "H -0.630 2.605 -0.171", "H -0.037 0.858 2.571", "H -2.192 -1.245 1.052", "H 2.207 0.100 -1.977", "H 2.203 -1.549 -0.201", "H 1.050 -2.008 -2.287"], "the reactants' complex": ["O -0.447 1.828 -0.211", "Si 0.694 0.809 0.355", "O 0.168 -0.105 1.586", "O 2.003 1.687 0.818", "O 1.252 -0.120 -0.871", "Si 1.782 -1.622 -1.280", "F -2.185 -0.868 1.590", "O -2.927 0.808 -0.168", "H -1.386 1.492 -0.257", "H -0.807 -0.438 1.601", "H 1.887 2.318 1.544", "H 1.777 -1.721 -2.758", "H 3.161 -1.834 -0.775", "H 0.889 -2.659 -0.708", "H -3.147 0.330 -0.981", "H -2.714 0.096 0.515"], "saddle 1": ["O 0.554 0.314 0.699", "Si -0.340 -0.172 -0.599", "O -0.982 -1.699 -0.570", "O 0.021 0.489 -2.075", "O -1.739 0.684 -0.287", "Si -2.316 1.706 0.849", "F 1.455 -1.368 -1.142", "O 3.136 -0.880 0.704", "H 1.458 -0.046 0.806", "H -0.294 -2.350 -0.783", "H 0.812 0.064 -2.442", "H -2.349 1.067 2.190", "H -3.700 2.082 0.468", "H -1.495 2.942 0.938", "H 3.183 -1.629 1.316", "H 2.594 -1.204 -0.073"], "intermediate 1": ["O -0.011 -1.723 1.177", "Si 0.659 -0.845 -0.094", "O 0.096 -1.074 -1.664", "O 1.929 0.226 0.180", "O -0.491 0.446 0.154", "Si -1.870 0.561 1.020", "F 1.834 -2.146 -0.345", "O 0.084 2.653 -1.367", "H 0.415 -2.580 1.318", "H 0.577 -1.774 -2.128", "H 2.794 -0.199 0.088", "H -1.627 0.547 2.487", "H -2.838 -0.522 0.698", "H -2.505 1.861 0.677", "H 1.050 2.720 -1.380", "H -0.098 1.850 -0.821"], "saddle 2": ["O -1.853 -0.888 -1.009", "Si -0.567 -0.157 -1.729", "O -0.495 1.470 -1.657", "O 0.855 -0.976 -1.851", "O 0.200 -0.099 0.580", "Si 0.399 -1.155 1.780", "F -1.059 -0.330 -3.279", "O 0.277 2.453 0.776", "H -1.790 -0.868 -0.042", "H -0.210 1.914 -0.823", "H 1.321 -0.962 -0.998", "H -0.819 -1.997 2.010", "H 1.519 -2.117 1.531", "H 0.700 -0.487 3.084", "H 1.197 2.757 0.779", "H 0.323 1.442 0.849"], "the products' complex": ["O 1.189 -2.721 2.080", "Si 0.797 -1.615 0.942", "O 2.039 -0.606 0.670", "O -0.594 -0.878 1.259", "O -1.169 1.139 -0.102", "Si -1.937 0.970 -1.512", "F 0.628 -2.555 -0.367", "O 1.332 1.863 -0.002", "H 1.394 -2.411 2.975", "H 1.836 0.338 0.397", "H -0.867 -0.032 0.691", "H -2.045 -0.461 -1.937", "H -1.241 1.688 -2.625", "H -3.335 1.502 -1.483", "H 0.343 1.665 -0.095", "H 1.631 2.113 -0.890"]}, "run_times": ["search by a learned potential (OrbMol-v2) plus a model of solvation, 2 runs (12 to 16 atoms): 74 to 1,007 s each on 16 vCPUs (AMD EPYC).", "convergence of saddles, with the descents to their ends, by B3LYP-D4 in C-PCM water, in PySCF, 2 runs (16 atoms): 321 to 360 s each on 4 vCPUs (AMD EPYC, Intel Xeon).", "relaxation of the lowest candidates by B3LYP-D4 in C-PCM water, in PySCF, 8 runs (2 to 16 atoms): 12 to 275 s each on 4 vCPUs (AMD EPYC, Intel Xeon).", "vibrations by B3LYP-D4 in C-PCM water, in PySCF, 5 runs (16 atoms): 133 to 228 s each on 16 vCPUs (AMD EPYC, Intel Xeon).", "vibrations by B3LYP-D4 in C-PCM water, in PySCF, 5 runs (2 to 12 atoms): 7 to 177 s each on 4 vCPUs (AMD EPYC).", "search by a learned potential (OrbMol-v2) plus a model of solvation, 4 runs (2 to 8 atoms): 11 to 142 s each on 4 vCPUs (AMD EPYC).", "def2-TZVPD single points in PySCF, in four functionals in SMD water, and in ωB97M-V also in C-PCM and a vacuum, 10 runs (2 to 16 atoms): 11 to 351 s each on 4 vCPUs (AMD EPYC, Intel Xeon)."]}